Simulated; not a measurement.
{"formula": "ZnGa2Bi2", "space_group": "P4/mbm", "property": "Bader charges", "method": {"name": "r²SCAN, with Bader's analysis of the density", "program": "our DFT code", "known_error": "In our tests on over 100 crystals, our DFT code's and VASP's mean charges of an element differed by 0.01 e in the median, and by about 0.3 e at most, in perchlorates, where our DFT code's match a calculation with all the electrons."}, "notes": ["A Bader charge is not an oxidation state: in a salt it's usually smaller, and in an alloy it also counts how the atoms share the space.", "Our own script averages the atoms' charges, and gives any maximum of the density on a bond between two like atoms of a non-metal or metalloid to those atoms.", "Electrons between the atoms, as in an electride, count as an atom's unless the density has a maximum there.", "The values leave out spin–orbit coupling."], "caution": "The crystal's structure or ground state is in some doubt; see the notes after the results.", "values": {"mean_charges_e": {"Zn": -0.04, "Ga": 0.03, "Bi": -0.02}, "mean_basin_volumes_Å3": {"Zn": 18.9, "Ga": 20.4, "Bi": 31.7}}, "structure": {"cell": {"a": 6.58, "c": 5.682}, "sites": [["Zn", "2a", 0, 0, 0], ["Ga", "4g", 0.1368, 0.6368, 0], ["Bi", "4h", 0.2291, 0.7291, 0.5]], "relaxed_in": "r²SCAN", "starting_structure": "a calculated one from the Alexandria database"}, "ground_state": {"method": "r²SCAN", "program": "our DFT code", "energy_above_hull_meV_per_atom": 177, "magnetic_order": "none"}, "notes_on_the_results": {"notes": ["The remaining notes are on the crystal's structure and ground state.", "The crystal's relaxation moved far from the starting structure."]}, "run_times": {"this_property": ["Our DFT code, r²SCAN single point with Bader charges (10 atoms, 360 k-points): 37 s on 4 vCPUs (Intel Xeon)."]}}